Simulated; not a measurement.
{"formula": "Co2GaGe", "space_group": "P4/mmm", "property": "magnetic moments under pressure", "method": {"name": "r²SCAN, from cells of slightly less and more volume with the shape and atoms relaxed, at 0 K", "program": "dft", "known_error": "In our tests of r²SCAN on three strongly magnetic metals, the net moment's fall with pressure was within 12% of the measured one in two of them, but three times too small in YFe₂, and in 29 crystals whose d ln m/d ln V was 1 or more, another meta-GGA found no magnetic order in half, and typically differed by a factor of two in the rest."}, "notes": ["The remaining notes are on the crystal's structure and ground state.", "r²SCAN puts the magnetic metals Cr, Fe and Co too low in energy beside many of their compounds, so one that has been made can seem unstable, most of all where that element is among its competing phases.", "r²SCAN can give a metal moments that are too large, or that the real one lacks, and can choose the wrong order."], "structure": {"cell": {"a": 2.869, "c": 5.744}, "sites": [["Co", "2g", 0, 0, 0.259], ["Ga", "1c", 0.5, 0.5, 0], ["Ge", "1d", 0.5, 0.5, 0.5]], "relaxed_in": "r²SCAN", "starting_structure": "a calculated one from the Alexandria database"}, "values": {"log_moment_slope_with_log_volume": 1.13, "hydrostatic_bulk_modulus_GPa": 181}, "ground_state": {"method": "r²SCAN", "program": "dft", "energy_above_hull_meV_per_atom": 90, "magnetic_order": "ferromagnetic"}, "notes_on_the_results": {"notes": ["With 2% less and more volume (steps of 0.02 in ln V), and the shape and atoms relaxed, in the same magnetic order, the pressure changes by +3.80 and −3.45 GPa, which is a bulk modulus of 181 GPa. Each 1% of volume changes a by 0.33% and c by 0.35%.", "The integral of the spin density's size, which is 0.47 μB per atom, changes by −2.20% when squeezed and by +2.31% when stretched, so d ln m/d ln V is 1.13. The net moment changes by −0.019 and +0.021 μB per formula unit."]}, "run_times": {"this_property": ["r²SCAN relaxation in a fixed cell, 5 runs (4 atoms, 4,096 k-points, spin-polarised): from 8 s (1 step) to 15 s (3 steps) on 16 vCPUs (AMD EPYC), summing to 54 s."]}}